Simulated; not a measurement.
{"material": "amorphous HfO₂", "defect": "W in place of Hf", "method": "These results are calculated by density functional theory, in the hybrid HSE06 unless a key names another functional. The film is modelled by 6 periodic cells, with no surface, which were chosen from 12 for a low energy and a wide gap. First the learned potential PET-MAD-S 1.6 quenched them from the melt at about 70 K/ps, with springs to keep hot anions from pairing. r²SCAN then aged each by keeping whichever of over 100 local disturbances lowered it, and r²SCAN+rVV10 relaxed it to zero stress. Plain r²SCAN then relaxed its atoms once more. Each site is a random Hf atom of a cell. The film only relaxes about the defect, and isn't melted or annealed with it, so an impurity that was there during growth may be bonded otherwise. Our plane-wave PAW DFT code relaxed each charge at fixed volume and spin, first in r²SCAN (500 eV) from distorted starts and from the neighbouring charges' structures, and then in HSE06 (450 eV) from the best of those, at Γ. Spin–orbit coupling and zero-point motion are left out. Charged cells have Kumagai and Oba's correction, and vertical levels that of Gake et al., both in our own code, with the film's dielectric constants from perturbation theory in r²SCAN, at Γ in one to three of its cells.", "known_error": "In our tests, mostly on vacancies, H and main-group guests in oxides and nitrides, a site's thermodynamic level in HSE06 moved by 0.05 eV in VASP at the same structures (root mean square), by 0.2 in a cell four times as large, and by 0.2 with 60% more starts, which moved a mean of six sites by 0.1. Most hardly moved, and a few by 1 eV or more. Those starts moved HSE06's vertical levels by 0.4 eV, and formation energies in both HSE06 and r²SCAN by 0.2, apart from two sites in Si₃N₄. Where we compared them, HSE06's gaps of such cells lay from about 1.5 eV under measured ones (SiO₂ and AlN) to about 1 over (Nb₂O₅), so whether a level near an edge is in a real film's gap isn't settled.", "check_against_measurements": "In HSE06, eleven vertical levels in amorphous oxides were 0.9 eV from measured absorption, photoemission and detrapping energies (root mean square), which misses our bar of 0.6, though an absorption also has the attraction that these leave out. The error in a change was 1.2 eV, against 2.1 for predicting none. HSE06's thermodynamic levels in two silicate glasses failed against redox potentials in melts: under 80% of pairs were in order, and changes were worse than predicting none. A melt compensates each charge and these cells don't, and the errors follow the defect's charge, by about 1 eV for each unit.", "definitions": "A level is the Fermi level at which two relaxed charges are equal in energy, whatever barrier lies between them. A vertical level keeps the atoms of its first charge, and has no attraction between electron and hole. Each method's edges are its own highest filled and lowest empty levels of the same cell with nothing added. They can be tail states, and they and the film's own traps can lie on the miscoordinated atoms that a fast quench leaves. U is the level at which a charge gains an electron less that at which it loses one. It is given only at sites where every carrier is on or beside the defect, and the spin on the W changes in both steps with no bond between anions made or broken, so its mean needn't be the difference of the mean levels. A carrier counts as spread if under about half of it lies in a sphere of 15 atoms' volume. So small a cell can't hold a shallow, hydrogen-like state. A state with no unpaired electron is spin-restricted. Each method has its own state of each charge, which is the lowest that it found, except that one with a spread carrier has to be 0.7 eV lower to count, and one with a carrier trapped elsewhere 0.5 eV. Charges that weren't tried can be lower, as the film itself can trap further carriers. A bond is any contact within 0.45 Å of the covalent radii's sum that no third atom bridges at over 80°. Formation energies have the Fermi level at the method's own valence edge, and exchange atoms with bcc W and hcp Hf. They leave out what the glass itself gained, where undoing the defect shows a gain. If the W held all the change, its formal valence would be the charge plus 4. An atom's spin or share is that in its Voronoi cell.", "charges_tried": ["+2", "+1", "0", "−1"], "site": "2 of 6", "place_angstrom": [9.47, 2.66, 7.6], "bonds_of_the_Hf_that_was_there_in_r2scan": "O at 1.96, O at 1.98, O at 2.02, O at 2.13, O at 2.16, O at 2.48, O at 2.77 Å", "the_host_cells_atoms_by_number_of_bonds_in_r2scan": {"Hf": {"6": 9, "7": 20, "8": 6, "9": 1}, "O": {"2": 1, "3": 37, "4": 32, "5": 2}}, "structure_before_relaxing_made_from_the_r2scan_host": {"lattice_angstrom": [[10.716, 0.198, -0.135], [0.195, 10.856, 0.181], [-0.131, 0.181, 10.721]], "positions_angstrom": {"Hf1": [1.67, 3.96, 5.41], "Hf2": [6.84, 9.04, 3.73], "Hf3": [1.4, 0.49, 5.13], "Hf4": [10.37, 1.7, 2.47], "Hf5": [6.75, 5.89, 2.44], "Hf6": [5.94, 1.47, 8.75], "Hf7": [9.3, 11.17, 10.78], "Hf8": [10.06, 5.91, 7.61], "Hf9": [9.34, 3.9, 4.69], "Hf10": [2.89, 4.46, 9.14], "Hf11": [5.9, 4.32, 7.35], "Hf12": [5.94, 4.17, 10.67], "Hf13": [2.96, 1.64, 7.52], "Hf14": [10.06, 9.2, 4.92], "Hf15": [5.26, 6.97, 9.06], "Hf16": [3.14, 9.58, 9.57], "Hf17": [7.66, 6.71, 5.67], "Hf18": [6.6, 9.41, 0.5], "Hf19": [2.44, 4.19, 1.81], "Hf20": [4.82, 9.37, 6.46], "Hf21": [9.97, 4.2, 0.06], "Hf22": [1.61, 8.99, 2.24], "Hf23": [10.19, 6.52, 2.88], "Hf24": [7.77, 9.19, 8.01], "Hf25": [6.88, 1.93, 2.2], "Hf26": [0.23, 10.12, 8.13], "Hf27": [4.4, 6.13, 4.87], "Hf28": [4.11, 7.13, 1.28], "Hf29": [2.0, 7.46, 6.84], "Hf30": [1.72, 1.21, 0.14], "Hf31": [8.98, 7.84, 10.76], "Hf32": [4.57, 2.64, 4.63], "Hf33": [1.31, 6.86, 10.36], "Hf34": [4.22, 10.75, 2.73], "Hf35": [7.54, 0.67, 5.51], "O36": [5.91, 6.32, 6.53], "O37": [1.08, 9.46, 6.24], "O38": [8.3, 10.36, 4.19], "O39": [10.89, 7.74, 1.1], "O40": [1.42, 5.94, 8.25], "O41": [3.9, 3.96, 0.49], "O42": [8.36, 4.91, 6.44], "O43": [4.77, 8.72, 10.52], "O44": [1.63, 2.27, 1.87], "O45": [2.92, 12.92, 5.52], "O46": [9.86, 4.17, 8.78], "O47": [5.77, 6.01, 0.48], "O48": [3.08, 4.05, 3.8], "O49": [10.38, 2.18, 0.23], "O50": [2.34, 2.45, 9.4], "O51": [8.77, 2.79, 3.06], "O52": [10.02, 6.48, 9.68], "O53": [5.26, 10.09, 4.49], "O54": [4.22, 5.5, 7.98], "O55": [8.57, 6.46, 1.55], "O56": [6.48, 1.84, 4.32], "O57": [3.57, 8.38, 7.98], "O58": [6.67, 10.97, 7.29], "O59": [7.33, 10.84, 9.79], "O60": [0.13, 5.08, 4.43], "O61": [7.0, 8.8, 5.87], "O62": [0.42, 2.4, 4.34], "O63": [8.83, 2.14, 5.75], "O64": [1.35, 4.74, 10.56], "O65": [10.68, 10.97, 4.02], "O66": [6.36, 8.0, 1.96], "O67": [7.37, 2.75, 7.96], "O68": [8.59, 9.35, 1.06], "O69": [3.64, 8.67, 2.54], "O70": [2.53, 3.62, 7.25], "O71": [4.54, 1.8, 2.78], "O72": [8.55, 0.98, 1.52], "O73": [10.65, 4.05, 6.44], "O74": [2.51, 5.83, 5.66], "O75": [3.22, 0.0, 0.67], "O76": [6.55, 5.36, 8.98], "O77": [4.63, 5.95, 2.85], "O78": [8.79, 7.82, 4.11], "O79": [1.26, 8.44, 8.75], "O80": [4.18, 0.38, 8.78], "O81": [0.54, 10.55, 1.32], "O82": [3.32, 10.74, 6.54], "O83": [2.19, -0.24, 3.37], "O84": [8.21, 5.38, 3.88], "O85": [5.37, 4.34, 5.25], "O86": [2.31, 6.24, 1.68], "O87": [6.34, 3.89, 2.11], "O88": [6.27, 7.04, 4.18], "O89": [4.9, 2.24, 6.76], "O90": [5.87, 8.63, 8.04], "O91": [10.81, 4.87, 1.8], "O92": [6.27, 1.91, 0.17], "O93": [0.72, 1.14, 7.0], "O94": [8.09, 4.01, 0.23], "O95": [6.27, 10.57, 2.16], "O96": [10.72, 7.36, 6.23], "O97": [2.37, 8.43, 0.4], "O98": [3.75, 7.97, 5.53], "O99": [9.25, 10.14, 6.7], "O100": [8.51, 7.34, 7.49], "O101": [0.61, 8.02, 3.7], "O102": [9.55, 9.42, 9.36], "O103": [4.92, 3.32, 8.99], "O104": [7.22, 8.08, 9.89], "O105": [3.35, 6.57, 10.04], "O106": [1.63, 10.9, 9.43], "O107": [9.58, 1.03, 8.72], "W108": [9.47, 2.66, 7.6]}}, "gap_in_hse06_ev": 5.43, "gap_in_r2scan_ev": 4.33, "levels": [{"charges": "+2/+1", "above_valence_edge_in_hse06_ev": 2.85, "below_conduction_edge_in_hse06_ev": 2.58, "above_valence_edge_in_r2scan_ev": 2.23}, {"charges": "+1/0", "above_valence_edge_in_hse06_ev": 3.36, "below_conduction_edge_in_hse06_ev": 2.07, "above_valence_edge_in_r2scan_ev": 2.73}, {"charges": "0/−1", "above_valence_edge_in_hse06_ev": 4.15, "below_conduction_edge_in_hse06_ev": 1.28, "above_valence_edge_in_r2scan_ev": 3.46}], "vertical_levels": [{"from_charge": "+2", "to_charge": "+1", "above_valence_edge_in_hse06_ev": 3.9, "below_conduction_edge_in_hse06_ev": 1.54}, {"from_charge": "+1", "to_charge": "+2", "above_valence_edge_in_hse06_ev": 1.7, "below_conduction_edge_in_hse06_ev": 3.73}, {"from_charge": "+1", "to_charge": "0", "above_valence_edge_in_hse06_ev": 4.48, "below_conduction_edge_in_hse06_ev": 0.96}, {"from_charge": "0", "to_charge": "+1", "above_valence_edge_in_hse06_ev": 2.12, "below_conduction_edge_in_hse06_ev": 3.32}, {"from_charge": "0", "to_charge": "−1", "above_valence_edge_in_hse06_ev": 5.14, "below_conduction_edge_in_hse06_ev": 0.29}, {"from_charge": "−1", "to_charge": "0", "above_valence_edge_in_hse06_ev": 3.12, "below_conduction_edge_in_hse06_ev": 2.31}], "u_by_charge_in_hse06_ev": {"+1": 0.51, "0": 0.79}, "states_in_hse06": [{"charge": "+2", "unpaired_electrons": 0, "lowest_of_the_charges_tried_at_fermi_levels": "below 2.85 eV", "formation_energy_in_r2scan_ev": 1.43, "correction_included_in_hse06_ev": 0.2, "bonds_of_the_added_W": "O at 1.78, O at 1.81, O at 1.83, O at 1.90, O at 1.99, O at 2.44 Å", "unpaired_electrons_tried_in_either_method": [0], "starts": {"HSE06": 1, "r²SCAN": 7}, "largest_force_ev_per_angstrom": 0.027, "relaxed_positions_of_atoms_that_moved_over_0.15_angstrom": {"Hf11": [5.67, 4.4, 7.35], "O63": [8.82, 2.15, 5.9], "O67": [7.37, 2.93, 8.01], "O73": [10.54, 3.85, 6.56], "O82": [3.48, 10.76, 6.48], "O93": [0.99, 0.98, 7.02], "O102": [9.56, 9.57, 9.33], "O106": [1.47, 10.86, 9.58], "O107": [9.52, 1.38, 8.5], "W108": [9.16, 2.89, 7.62]}}, {"charge": "+1", "unpaired_electrons": 1, "carriers": "on or beside the defect", "lowest_of_the_charges_tried_at_fermi_levels": "above 2.85 eV and below 3.36 eV", "formation_energy_in_r2scan_ev": 3.66, "correction_included_in_hse06_ev": 0.01, "bonds_of_the_added_W": "O at 1.87, O at 1.87, O at 1.94, O at 2.06, O at 2.09, O at 2.14 Å", "atoms_with_most_spin": [{"atom": "W108", "spin": 0.74}], "unpaired_electrons_tried_in_either_method": [1], "starts": {"HSE06": 1, "r²SCAN": 8}, "largest_force_ev_per_angstrom": 0.04, "relaxed_positions_of_atoms_that_moved_over_0.15_angstrom": {"Hf13": [3.13, 1.7, 7.53], "O46": [9.84, 4.04, 8.69], "O67": [7.53, 2.68, 7.96], "O93": [0.48, 1.15, 6.99]}}, {"charge": "0", "unpaired_electrons": 2, "carriers": "on or beside the defect", "lowest_of_the_charges_tried_at_fermi_levels": "above 3.36 eV and below 4.15 eV", "formation_energy_in_r2scan_ev": 6.39, "bonds_of_the_added_W": "O at 1.88, O at 1.95, O at 1.96, O at 2.02, O at 2.10 Å", "atoms_with_most_spin": [{"atom": "W108", "spin": 1.47}], "unpaired_electrons_tried_in_either_method": [0, 2], "starts": {"HSE06": 1, "r²SCAN": 11}, "largest_force_ev_per_angstrom": 0.046, "relaxed_positions_of_atoms_that_moved_over_0.15_angstrom": {"Hf35": [7.62, 0.8, 5.65], "O42": [8.51, 5.02, 6.37], "O46": [9.93, 4.06, 8.68], "O63": [9.02, 2.18, 5.89], "O67": [7.19, 2.76, 7.85], "W108": [9.97, 2.55, 7.56]}}, {"charge": "−1", "unpaired_electrons": 3, "carriers": "on or beside the defect", "lowest_of_the_charges_tried_at_fermi_levels": "above 4.15 eV", "formation_energy_in_r2scan_ev": 9.85, "correction_included_in_hse06_ev": 0.17, "bonds_of_the_added_W": "O at 1.93, O at 2.04, O at 2.06, O at 2.07, O at 2.09 Å", "atoms_with_most_spin": [{"atom": "W108", "spin": 2.18}, {"atom": "O107", "spin": 0.13, "from_the_added_atom_angstrom": 2.1, "bonds": "Hf at 2.03, W at 2.06, Hf at 2.12 Å"}, {"atom": "O93", "spin": 0.11, "from_the_added_atom_angstrom": 2.1, "bonds": "Hf at 2.09, W at 2.09, Hf at 2.23, Hf at 2.27 Å"}, {"atom": "O63", "spin": 0.11, "from_the_added_atom_angstrom": 2.0, "bonds": "Hf at 1.95, W at 2.04, Hf at 2.13 Å"}], "other_minima": [{"uncorrected_energy_over_this_in_hse06_ev": 0.54, "unpaired_electrons": 1}], "unpaired_electrons_tried_in_either_method": [1, 3], "starts": {"HSE06": 2, "r²SCAN": 11}, "largest_force_ev_per_angstrom": 0.039, "relaxed_positions_of_atoms_that_moved_over_0.15_angstrom": {"Hf35": [7.63, 0.9, 5.73], "O38": [8.25, 10.48, 4.38], "O42": [8.48, 5.01, 6.37], "O63": [9.14, 2.13, 5.87], "O67": [7.12, 2.65, 7.67], "O73": [10.78, 4.21, 6.42], "W108": [10.13, 2.63, 7.58]}}]}